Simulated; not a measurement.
{"formula": "Ti4Al5", "space_group": "I4/mmm", "property": "Bader charges", "method": {"name": "r²SCAN, with Bader's analysis of an all-electron density by linearised augmented plane waves (LAPW), on the structure that was relaxed by PAW", "program": "The DFT code, after a first analysis in the DFT code", "known_error": "LAPW is used since a first analysis by PAW showed a very flat density between the atoms. There a small change of the density can create, remove or multiply the electrons outside the atoms, and the DFT code warns that even a small error or strain can change an atom's charge by over 1 e. We give no figure for LAPW's own error, and these values are for one functional, one volume and one k-mesh, and for its default basis. A larger basis can still change or remove a faint maximum."}, "notes": ["A Bader charge is not an oxidation state: in a salt it's usually smaller, and in an alloy it also counts how the atoms share the space.", "Our own script averages the atoms' charges, and gives any maximum of the density on a bond between two like atoms of a non-metal or metalloid to those atoms.", "Electrons between the atoms, as in an electride, count as an atom's unless the density has a maximum there."], "caution": "The crystal's structure or ground state is in some doubt; see the notes after the results.", "values": {"mean_charges_e": {"Ti": 0.68, "Al": -0.54}, "mean_basin_volumes_Å3": {"Ti": 13.7, "Al": 17.9}, "electrons_outside_the_atoms_per_formula_unit": 0.04}, "structure": {"cell": {"a": 8.681, "c": 3.832}, "sites": [["Ti", "8i", 0.3213, 0, 0], ["Al", "2a", 0, 0, 0], ["Al", "8h", 0.3303, 0.3303, 0]], "relaxed_in": "r²SCAN", "starting_structure": "a calculated one from the Alexandria database"}, "ground_state": {"method": "r²SCAN", "program": "dft", "energy_above_hull_meV_per_atom": 64, "magnetic_order": "antiferromagnetic", "kind_of_order_is_decided_in_this_method": false}, "notes_on_the_results": {"notes": ["The density has maxima away from the nuclei, whose 0.04 electrons per formula unit belong to no atom.", "Those maxima are faint: on the way to a nearby nucleus the density falls by at most 0.011%. The charges of a formula unit's atoms add up to the electrons outside the atoms, and so depend on them too.", "A run by PAW on the same build, with a cutoff of 700 eV, has 0.03 electrons per formula unit outside the atoms, and the same charges within 0.01 e.", "The LAPW run was spin-polarised, and its cell of 18 atoms ended with an absolute magnetisation of 2.31 μB, for the first analysis's 1.97. Its warning lost_moment compares with the moments that it began with.", "The remaining notes are on the crystal's structure and ground state.", "The magnetic order is undecided, since the lowest states are too close to rank with confidence. DFT often gives a metal weak moments that the real one lacks, so this one's may not be real."]}, "run_times": {"this_property": ["r²SCAN single point with Bader charges (18 atoms, 324 k-points, spin-polarised): 56 s on 16 vCPUs (AMD EPYC).", "r²SCAN all-electron LAPW single point with Bader charges (18 atoms, 324 k-points, spin-polarised): 18 min on 4 vCPUs (Intel Xeon).", "r²SCAN single point with Bader charges (18 atoms, 324 k-points, spin-polarised, 700 eV cutoff): 2.9 min on 4 vCPUs (Intel Xeon).", "Together these used 1.7 vCPU-hours."]}}